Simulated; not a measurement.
{"formula": "Ba3Mg4Au4", "space_group": "I-43m", "property": "plasma frequency and Fermi velocity", "method": {"name": "r²SCAN", "program": "The DFT code and BoltzTraP2 26.3.1", "known_error": "In our tests on 28 metals, its plasma frequencies missed the measured ones by 13% in the median and were mostly too high, most of all in the magnets Fe and FeSn, at 1.7 and 2.6 times the measured."}, "notes": ["BoltzTraP2 interpolated the bands from 444 irreducible k-points. The sums over the Fermi surface are at 300 K, without spin–orbit coupling. The plasma frequency is Drude's, unscreened. All electrons are taken to have one mean free path λ, which isn't calculated. Correlations that make electrons heavier are left out."], "values": {"plasma_frequency_eV": 3.56, "rms_fermi_velocity_1e5_m_per_s": 4.52, "resistivity_times_mean_free_path_1e-16_ohm_m2": 19.5}, "structure": {"cell": {"a": 8.535}, "sites": [["Ba", "6b", 0, 0.5, 0.5], ["Mg", "8c", 0.1309, 0.1309, 0.1309], ["Au", "8c", 0.3134, 0.3134, 0.3134]], "relaxed_in": "r²SCAN", "starting_structure": "a calculated one from the Alexandria database"}, "ground_state": {"method": "r²SCAN", "program": "dft", "energy_above_hull_meV_per_atom": 47, "magnetic_order": "none"}, "notes_on_the_results": {"notes": ["On their own k-mesh, these sums have 0.67 states per eV and atom at the Fermi level.", "The remaining notes are on the crystal's structure and ground state.", "Another structure of this formula, one from Alexandria in space group Immm, lies 43 meV per atom below the crystal."]}, "run_times": {"this_property": ["r²SCAN single point with band energies, 2 runs (11 atoms, 6×6×6 k-mesh): 20 s (bands at 20 k-points) and 22 s (bands at 35 k-points) on 4 vCPUs (AMD EPYC).", "r²SCAN single point with band energies, 7 runs (11 atoms, 6×6×6 k-mesh): from 16 s (bands at 84 k-points) to 68 s (bands at 320 k-points) on 16 vCPUs, summing to 3.8 min.", "BoltzTraP2, band interpolation and Boltzmann transport, 5 runs (11 atoms): from 4 s (6 bands, 20 irreducible k-points) to 8 s (7 bands, 444 irreducible k-points) on 4 vCPUs (AMD EPYC), summing to 27 s.", "Together these used 65 vCPU-minutes."]}}